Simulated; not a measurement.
{"material": "amorphous Tm₀.₆Al₀.₄O₁.₅ on GaN", "family": "amorphous insulators on GaN and silicon carbide", "design": {"channel": "GaN", "host": "Tm", "guest": "Al", "share": 0.4, "nitrogen": 0}, "what": "one periodic stack of amorphous Tm₀.₆Al₀.₄O₁.₅ and GaN(0001), with two interfaces", "formula": "Al18Ga120Tm26H18N120O75", "method": "Quenched from the melt with the learned potential PET-MAD, and partly relaxed in r²SCAN (our DFT code) with the channel's inner planes held. The barriers use this stack's line-up, HSE06 edges for the channel, and dielectric-dependent PBE0 edges for the vibrating glass. The channel is two mirrored halves, whose backs are capped with hydrogen and face each other across a gap.", "check_against_measurements": {"summary": "Barriers for holes were compared with 18 photoemission values from three groups, mostly of simple oxides on GaN. A change of insulator within one group's values was 0.63 eV off, against 1.03 eV for predicting no change, but among the metal oxides alone it was hardly better than predicting no change. Barriers for electrons failed the same check (1.6 eV off, no better than no change), and oxynitrides, the interface's own dipole and the other properties are unchecked.", "properties": {"barrier for holes": {"bar": "missed, with an error in a change of 0.63 eV, where 0.5 was allowed and predicting no change gives 1.03", "least_change_taken_as_resolved": "0.65 eV"}}, "failed": {"barrier for electrons": "an error in a change of 1.63 eV, against a bar of 0.50 and 1.60 for predicting no change"}}, "known_limit": "Against 12 measured cases on GaN and SiC, ten of this method's conduction edges were within about 0.8 eV, as often high as low. MgO's was about 3 eV too low, and that of an oxide of Al and Ti 1.5 eV too high. So a change in the barrier for electrons between insulators was no better than predicting none. Where our DFT code holds a lanthanide's 4f shell in the core, it uses pslibrary's PAW files with an added f projector. That projector was set by agreement with VASP, so a repeat in VASP isn't wholly independent.", "caveats": ["The learned potential treated Tm as Lu. DFT has Tm with its 4f shell in the core, so the edges leave out any 4f levels.", "By our own rule, a cell is partly crystallised if its cations' strongest Bragg peak is over half a perfect crystal's. Glassy ones have 0.15 to 0.4 of it, and some lie between.", "The hybrid's gaps of these glasses can miss those of real films by about 2 eV either way. Silica's is 9.9 eV against a measured 8.9 (Afanas'ev and Stesmans, 2000), and MgO's barriers on GaN are 2.3 eV for holes and 0.1 for electrons, against a measured 1.2 and 2.8 (Supardan and colleagues, 2019)."], "quench_ps": 13.8, "partly_crystallised": false, "strongest_bragg_peak_of_the_cations": 0.203, "barriers_ev": {"electrons": 2.003, "holes": 1.119}, "r2scan_gap_at_one_k_point_ev": 2.084, "largest_force_left_ev_angstrom": 0.126, "structure_from_learned_potential": {"lattice_angstrom": [[9.567, 5.524, 0.0], [-9.567, 5.524, 0.0], [0.0, 0.0, 44.749]], "sites_fractional": [["Ga", 0.0048, 0.5015, 0.6265], ["Ga", 0.1695, 0.8352, 0.6241], ["Ga", 0.0047, 0.0026, 0.6244], ["Ga", 0.1641, 0.3292, 0.6296], ["Ga", 0.3371, 0.6673, 0.6283], ["Ga", 0.3388, 0.1778, 0.6291], ["Ga", 0.4997, 0.4964, 0.6304], ["Ga", 0.6712, 0.8361, 0.6241], ["Ga", 0.5006, 0.0079, 0.6253], ["Ga", 0.6687, 0.3351, 0.6272], ["Ga", 0.8349, 0.6677, 0.6223], ["Ga", 0.8304, 0.1696, 0.6243], ["N", 0.1709, 0.6674, 0.6125], ["N", 0.3313, 0.0069, 0.6121], ["N", 0.1694, 0.1698, 0.6126], ["N", 0.3329, 0.4971, 0.6152], ["N", 0.5026, 0.8371, 0.6133], ["N", 0.5063, 0.3389, 0.6127], ["N", 0.6657, 0.6654, 0.6123], ["N", 0.8379, 0.0044, 0.6117], ["N", 0.6661, 0.1711, 0.6108], ["N", 0.8373, 0.5018, 0.6123], ["N", 0.0009, 0.8341, 0.6113], ["N", 0.0021, 0.3345, 0.6127], ["Ga", 0.1673, 0.6661, 0.5688], ["Ga", 0.3332, 0.0022, 0.5687], ["Ga", 0.1683, 0.1683, 0.5691], ["Ga", 0.3333, 0.499, 0.5703], ["Ga", 0.4995, 0.8336, 0.569], ["Ga", 0.5008, 0.3342, 0.5694], ["Ga", 0.6651, 0.6652, 0.5685], ["Ga", 0.8342, 0.0009, 0.5681], ["Ga", 0.6663, 0.1676, 0.568], ["Ga", 0.8335, 0.4988, 0.5685], ["Ga", 0.0005, 0.8338, 0.5677], ["Ga", 0.0013, 0.3337, 0.569], ["N", 0.0, 0.5, 0.5547], ["N", 0.1667, 0.8333, 0.5547], ["N", 0.0, 0.0, 0.5547], ["N", 0.1667, 0.3333, 0.5547], ["N", 0.3333, 0.6667, 0.5547], ["N", 0.3333, 0.1667, 0.5547], ["N", 0.5, 0.5, 0.5547], ["N", 0.6667, 0.8333, 0.5547], ["N", 0.5, 0.0, 0.5547], ["N", 0.6667, 0.3333, 0.5547], ["N", 0.8333, 0.6667, 0.5547], ["N", 0.8333, 0.1667, 0.5547], ["Ga", 0.0, 0.5, 0.5109], ["Ga", 0.1667, 0.8333, 0.5109], ["Ga", 0.0, 0.0, 0.5109], ["Ga", 0.1667, 0.3333, 0.5109], ["Ga", 0.3333, 0.6667, 0.5109], ["Ga", 0.3333, 0.1667, 0.5109], ["Ga", 0.5, 0.5, 0.5109], ["Ga", 0.6667, 0.8333, 0.5109], ["Ga", 0.5, 0.0, 0.5109], ["Ga", 0.6667, 0.3333, 0.5109], ["Ga", 0.8333, 0.6667, 0.5109], ["Ga", 0.8333, 0.1667, 0.5109], ["N", 0.1667, 0.6667, 0.4966], ["N", 0.3333, 1.0, 0.4966], ["N", 0.1667, 0.1667, 0.4966], ["N", 0.3333, 0.5, 0.4966], ["N", 0.5, 0.8333, 0.4966], ["N", 0.5, 0.3333, 0.4966], ["N", 0.6667, 0.6667, 0.4966], ["N", 0.8333, 1.0, 0.4966], ["N", 0.6667, 0.1667, 0.4966], ["N", 0.8333, 0.5, 0.4966], ["N", 0.0, 0.8333, 0.4966], ["N", 1.0, 0.3333, 0.4966], ["Ga", 0.1667, 0.6667, 0.4529], ["Ga", 0.3333, 1.0, 0.4529], ["Ga", 0.1667, 0.1667, 0.4529], ["Ga", 0.3333, 0.5, 0.4529], ["Ga", 0.5, 0.8333, 0.4529], ["Ga", 0.5, 0.3333, 0.4529], ["Ga", 0.6667, 0.6667, 0.4529], ["Ga", 0.8333, 1.0, 0.4529], ["Ga", 0.6667, 0.1667, 0.4529], ["Ga", 0.8333, 0.5, 0.4529], ["Ga", 0.0, 0.8333, 0.4529], ["Ga", 1.0, 0.3333, 0.4529], ["N", 0.0, 0.5, 0.4386], ["N", 0.1667, 0.8333, 0.4386], ["N", 0.0, 0.0, 0.4386], ["N", 0.1667, 0.3333, 0.4386], ["N", 0.3333, 0.6667, 0.4386], ["N", 0.3333, 0.1667, 0.4386], ["N", 0.5, 0.5, 0.4386], ["N", 0.6667, 0.8333, 0.4386], ["N", 0.5, 0.0, 0.4386], ["N", 0.6667, 0.3333, 0.4386], ["N", 0.8333, 0.6667, 0.4386], ["N", 0.8333, 0.1667, 0.4386], ["Ga", 0.0, 0.5, 0.3948], ["Ga", 0.1667, 0.8333, 0.3948], ["Ga", 0.0, 0.0, 0.3948], ["Ga", 0.1667, 0.3333, 0.3948], ["Ga", 0.3333, 0.6667, 0.3948], ["Ga", 0.3333, 0.1667, 0.3948], ["Ga", 0.5, 0.5, 0.3948], ["Ga", 0.6667, 0.8333, 0.3948], ["Ga", 0.5, 0.0, 0.3948], ["Ga", 0.6667, 0.3333, 0.3948], ["Ga", 0.8333, 0.6667, 0.3948], ["Ga", 0.8333, 0.1667, 0.3948], ["N", 0.1667, 0.6667, 0.3805], ["N", 0.3333, 1.0, 0.3805], ["N", 0.1667, 0.1667, 0.3805], ["N", 0.3333, 0.5, 0.3805], ["N", 0.5, 0.8333, 0.3805], ["N", 0.5, 0.3333, 0.3805], ["N", 0.6667, 0.6667, 0.3805], ["N", 0.8333, 1.0, 0.3805], ["N", 0.6667, 0.1667, 0.3805], ["N", 0.8333, 0.5, 0.3805], ["N", 0.0, 0.8333, 0.3805], ["N", 1.0, 0.3333, 0.3805], ["H", 0.3333, 1.0, 0.3577], ["H", 0.1667, 0.1667, 0.3577], ["H", 0.3333, 0.5, 0.3577], ["H", 0.5, 0.8333, 0.3577], ["H", 0.6667, 0.6667, 0.3577], ["H", 0.6667, 0.1667, 0.3577], ["H", 0.8333, 0.5, 0.3577], ["H", 0.0, 0.8333, 0.3577], ["H", 1.0, 0.3333, 0.3577], ["Ga", 0.9887, 0.4967, 0.0003], ["Ga", 0.1561, 0.8333, 0.9988], ["Ga", 0.9879, 0.997, 0.9998], ["Ga", 0.1595, 0.3356, 0.9999], ["Ga", 0.3272, 0.6671, 0.9995], ["Ga", 0.3203, 0.1653, 0.0027], ["Ga", 0.4948, 0.4999, 0.0005], ["Ga", 0.6636, 0.8395, 0.9982], ["Ga", 0.4902, 0.0001, 0.001], ["Ga", 0.6544, 0.3291, 0.0], ["Ga", 0.8236, 0.6683, 0.9968], ["Ga", 0.8291, 0.1689, 0.0034], ["N", 0.1593, 0.6665, 0.0132], ["N", 0.3222, 0.9973, 0.0149], ["N", 0.1533, 0.165, 0.0145], ["N", 0.3288, 0.5013, 0.0141], ["N", 0.4947, 0.8342, 0.0134], ["N", 0.4914, 0.3324, 0.0149], ["N", 0.6612, 0.6706, 0.013], ["N", 0.8266, 0.9997, 0.0153], ["N", 0.6585, 0.1658, 0.0151], ["N", 0.8207, 0.5006, 0.0129], ["N", 0.9889, 0.8309, 0.0136], ["N", 0.9965, 0.3365, 0.0157], ["Ga", 0.166, 0.6669, 0.0574], ["Ga", 0.3316, 0.9989, 0.0583], ["Ga", 0.1643, 0.1664, 0.0582], ["Ga", 0.3329, 0.5003, 0.0578], ["Ga", 0.4999, 0.8332, 0.0576], ["Ga", 0.4995, 0.3336, 0.0584], ["Ga", 0.6669, 0.6678, 0.0573], ["Ga", 0.8326, 0.9992, 0.0585], ["Ga", 0.6654, 0.1666, 0.0585], ["Ga", 0.8316, 0.5007, 0.0574], ["Ga", 0.9984, 0.8327, 0.0575], ["Ga", 0.0006, 0.3343, 0.0587], ["N", 0.0, 0.5, 0.0723], ["N", 0.1667, 0.8333, 0.0723], ["N", 0.0, 0.0, 0.0723], ["N", 0.1667, 0.3333, 0.0723], ["N", 0.3333, 0.6667, 0.0723], ["N", 0.3333, 0.1667, 0.0723], ["N", 0.5, 0.5, 0.0723], ["N", 0.6667, 0.8333, 0.0723], ["N", 0.5, 0.0, 0.0723], ["N", 0.6667, 0.3333, 0.0723], ["N", 0.8333, 0.6667, 0.0723], ["N", 0.8333, 0.1667, 0.0723], ["Ga", 0.0, 0.5, 0.1161], ["Ga", 0.1667, 0.8333, 0.1161], ["Ga", 0.0, 0.0, 0.1161], ["Ga", 0.1667, 0.3333, 0.1161], ["Ga", 0.3333, 0.6667, 0.1161], ["Ga", 0.3333, 0.1667, 0.1161], ["Ga", 0.5, 0.5, 0.1161], ["Ga", 0.6667, 0.8333, 0.1161], ["Ga", 0.5, 0.0, 0.1161], ["Ga", 0.6667, 0.3333, 0.1161], ["Ga", 0.8333, 0.6667, 0.1161], ["Ga", 0.8333, 0.1667, 0.1161], ["N", 0.1667, 0.6667, 0.1304], ["N", 0.3333, 1.0, 0.1304], ["N", 0.1667, 0.1667, 0.1304], ["N", 0.3333, 0.5, 0.1304], ["N", 0.5, 0.8333, 0.1304], ["N", 0.5, 0.3333, 0.1304], ["N", 0.6667, 0.6667, 0.1304], ["N", 0.8333, 1.0, 0.1304], ["N", 0.6667, 0.1667, 0.1304], ["N", 0.8333, 0.5, 0.1304], ["N", 0.0, 0.8333, 0.1304], ["N", 1.0, 0.3333, 0.1304], ["Ga", 0.1667, 0.6667, 0.1741], ["Ga", 0.3333, 1.0, 0.1741], ["Ga", 0.1667, 0.1667, 0.1741], ["Ga", 0.3333, 0.5, 0.1741], ["Ga", 0.5, 0.8333, 0.1741], ["Ga", 0.5, 0.3333, 0.1741], ["Ga", 0.6667, 0.6667, 0.1741], ["Ga", 0.8333, 1.0, 0.1741], ["Ga", 0.6667, 0.1667, 0.1741], ["Ga", 0.8333, 0.5, 0.1741], ["Ga", 0.0, 0.8333, 0.1741], ["Ga", 1.0, 0.3333, 0.1741], ["N", 0.0, 0.5, 0.1884], ["N", 0.1667, 0.8333, 0.1884], ["N", 0.0, 0.0, 0.1884], ["N", 0.1667, 0.3333, 0.1884], ["N", 0.3333, 0.6667, 0.1884], ["N", 0.3333, 0.1667, 0.1884], ["N", 0.5, 0.5, 0.1884], ["N", 0.6667, 0.8333, 0.1884], ["N", 0.5, 0.0, 0.1884], ["N", 0.6667, 0.3333, 0.1884], ["N", 0.8333, 0.6667, 0.1884], ["N", 0.8333, 0.1667, 0.1884], ["Ga", 0.0, 0.5, 0.2322], ["Ga", 0.1667, 0.8333, 0.2322], ["Ga", 0.0, 0.0, 0.2322], ["Ga", 0.1667, 0.3333, 0.2322], ["Ga", 0.3333, 0.6667, 0.2322], ["Ga", 0.3333, 0.1667, 0.2322], ["Ga", 0.5, 0.5, 0.2322], ["Ga", 0.6667, 0.8333, 0.2322], ["Ga", 0.5, 0.0, 0.2322], ["Ga", 0.6667, 0.3333, 0.2322], ["Ga", 0.8333, 0.6667, 0.2322], ["Ga", 0.8333, 0.1667, 0.2322], ["N", 0.1667, 0.6667, 0.2465], ["N", 0.3333, 1.0, 0.2465], ["N", 0.1667, 0.1667, 0.2465], ["N", 0.3333, 0.5, 0.2465], ["N", 0.5, 0.8333, 0.2465], ["N", 0.5, 0.3333, 0.2465], ["N", 0.6667, 0.6667, 0.2465], ["N", 0.8333, 1.0, 0.2465], ["N", 0.6667, 0.1667, 0.2465], ["N", 0.8333, 0.5, 0.2465], ["N", 0.0, 0.8333, 0.2465], ["N", 1.0, 0.3333, 0.2465], ["H", 0.3333, 1.0, 0.2693], ["H", 0.1667, 0.1667, 0.2693], ["H", 0.3333, 0.5, 0.2693], ["H", 0.5, 0.8333, 0.2693], ["H", 0.6667, 0.6667, 0.2693], ["H", 0.6667, 0.1667, 0.2693], ["H", 0.8333, 0.5, 0.2693], ["H", 0.0, 0.8333, 0.2693], ["H", 1.0, 0.3333, 0.2693], ["O", 0.8678, 0.5264, 0.7194], ["Al", 0.9647, 0.0284, 0.7885], ["Tm", 0.6257, 0.0477, 0.869], ["O", 0.5381, 0.5459, 0.6702], ["O", 0.5502, 0.654, 0.8341], ["O", 0.0304, 0.8404, 0.7204], ["O", 0.9215, 0.1679, 0.793], ["O", 0.467, 0.3226, 0.8533], ["O", 0.077, 0.9738, 0.9075], ["O", 0.7294, 0.7165, 0.7192], ["O", 0.3855, 0.4367, 0.7287], ["Tm", 0.6878, 0.46, 0.7509], ["O", 0.187, 0.7316, 0.8548], ["Tm", 0.5867, 0.162, 0.7021], ["O", 0.6079, 0.5723, 0.7762], ["O", 0.668, 0.2704, 0.8753], ["O", 0.4988, 0.8052, 0.8757], ["O", 0.1096, 0.4007, 0.7292], ["O", 0.9371, 0.4458, 0.902], ["Tm", 0.7962, 0.3013, 0.9344], ["Al", 0.0194, 0.8373, 0.6818], ["O", 0.7766, 0.7462, 0.8679], ["O", 0.1146, 0.8161, 0.9584], ["O", 0.864, 0.9188, 0.7588], ["Al", 0.3897, 0.6299, 0.8189], ["Tm", 0.0453, 0.5512, 0.8274], ["O", 0.3278, 0.4807, 0.7925], ["Tm", 0.4958, 0.8608, 0.9325], ["O", 0.0732, 0.2037, 0.8469], ["Tm", 0.3819, 0.8493, 0.762], ["O", 0.678, 0.8796, 0.9571], ["O", 0.253, 0.3305, 0.8978], ["O", 0.1526, 0.9733, 0.8481], ["Tm", 0.3334, 0.855, 0.6897], ["O", 0.4507, 0.6863, 0.7467], ["O", 0.9212, 0.0901, 0.7049], ["Al", 0.3862, 0.3043, 0.7042], ["Tm", 0.1475, 0.1632, 0.9331], ["O", 0.4626, 0.0027, 0.9595], ["O", 0.9825, 0.4876, 0.6679], ["O", 0.8507, 0.6756, 0.6684], ["O", 0.5537, 0.6484, 0.9094], ["O", 0.0456, 0.4893, 0.7826], ["O", 0.1786, 0.8377, 0.7738], ["Al", 0.8432, 0.5078, 0.6813], ["O", 0.9597, 0.4764, 0.96], ["O", 0.428, 0.0228, 0.8522], ["O", 0.3555, 0.2568, 0.6658], ["O", 0.3523, 0.755, 0.8051], ["Tm", 0.1209, 0.3398, 0.7732], ["O", 0.9645, 0.9823, 0.9572], ["Al", 0.881, 0.7847, 0.7428], ["O", 0.9071, 0.902, 0.8161], ["Tm", 0.2464, 0.953, 0.8874], ["Tm", 0.339, 0.5033, 0.933], ["O", 0.7249, 0.8464, 0.6647], ["O", 0.6719, 0.329, 0.7848], ["O", 0.4778, 0.0309, 0.6646], ["Tm", 0.0455, 0.6361, 0.751], ["O", 0.178, 0.343, 0.9589], ["O", 0.136, 0.1415, 0.7766], ["Tm", 0.7413, 0.1859, 0.7754], ["Tm", 0.9444, 0.3063, 0.698], ["Tm", 0.2888, 0.3455, 0.8512], ["O", 0.2733, 0.5414, 0.8487], ["Tm", 0.1087, 0.638, 0.9315], ["O", 0.872, 0.5832, 0.8344], ["O", 0.3322, 0.6721, 0.9577], ["O", 0.3386, 0.6785, 0.6692], ["O", 0.694, 0.3572, 0.6684], ["O", 0.6209, 0.2897, 0.9584], ["O", 0.3907, 0.0012, 0.7262], ["O", 0.7066, 0.1538, 0.8236], ["O", 0.8096, 0.6894, 0.9529], ["O", 0.9608, 0.3562, 0.8456], ["Al", 0.8184, 0.0398, 0.9393], ["O", 0.8421, 0.1769, 0.963], ["Al", 0.0906, 0.1399, 0.6904], ["Tm", 0.9645, 0.9722, 0.8631], ["O", 0.805, 0.0335, 0.8568], ["Al", 0.3026, 0.6976, 0.8768], ["Al", 0.604, 0.7207, 0.8719], ["O", 0.8739, 0.6649, 0.7692], ["Tm", 0.7648, 0.6836, 0.8157], ["O", 0.6469, 0.4652, 0.9072], ["Al", 0.4493, 0.5365, 0.7621], ["Al", 0.8854, 0.1811, 0.833], ["Tm", 0.5498, 0.2183, 0.8243], ["Al", 0.6448, 0.5871, 0.9334], ["O", 0.3082, 0.8169, 0.9074], ["O", 0.153, 0.8219, 0.6656], ["O", 0.2374, 0.7044, 0.7259], ["Tm", 0.8407, 0.5567, 0.8815], ["O", 0.1215, 0.2967, 0.6706], ["Tm", 0.6581, 0.859, 0.7429], ["O", 0.7725, 0.2382, 0.7281], ["O", 0.3113, 0.1584, 0.9615], ["O", 0.9577, 0.1513, 0.9129], ["Tm", 0.2631, 0.9043, 0.8209], ["Al", 0.6928, 0.6868, 0.6815], ["Tm", 0.0522, 0.3435, 0.8872], ["O", 0.7901, 0.1498, 0.6646], ["O", 0.611, 0.9415, 0.7057], ["Al", 0.9853, 0.8332, 0.9369], ["O", 0.5288, 0.3042, 0.7212], ["O", 0.2198, 0.1593, 0.7156], ["Tm", 0.2519, 0.0511, 0.7545], ["O", 0.2149, 0.554, 0.9033], ["O", 0.0331, 0.9904, 0.666], ["O", 0.9908, 0.717, 0.9079], ["O", 0.6014, 0.9764, 0.7684], ["O", 0.6812, 0.0544, 0.9159], ["Al", 0.4534, 0.1505, 0.947], ["Tm", 0.2977, 0.5581, 0.7092], ["Al", 0.7621, 0.0022, 0.6845], ["O", 0.5076, 0.5045, 0.9591], ["O", 0.3925, 0.0829, 0.7916], ["O", 0.4157, 0.1561, 0.9088], ["Al", 0.5379, 0.3033, 0.8877]]}, "structure_after_r2scan": {"lattice_angstrom": [[9.567, 5.524, 0.0], [-9.567, 5.524, 0.0], [0.0, 0.0, 44.749]], "sites_fractional": [["Ga", 0.0075, 0.5006, 0.6262], ["Ga", 0.1713, 0.8343, 0.6236], ["Ga", 0.0072, 0.0016, 0.6248], ["Ga", 0.1664, 0.3288, 0.6297], ["Ga", 0.3392, 0.6665, 0.628], ["Ga", 0.3412, 0.1763, 0.6295], ["Ga", 0.5023, 0.499, 0.63], ["Ga", 0.6745, 0.8359, 0.6247], ["Ga", 0.5022, 0.0047, 0.6259], ["Ga", 0.6699, 0.334, 0.6279], ["Ga", 0.8375, 0.6665, 0.6224], ["Ga", 0.8319, 0.1688, 0.6252], ["N", 0.1731, 0.6668, 0.612], ["N", 0.3344, 0.0062, 0.6123], ["N", 0.172, 0.1692, 0.6128], ["N", 0.3345, 0.4964, 0.6147], ["N", 0.5058, 0.8357, 0.6132], ["N", 0.5076, 0.339, 0.6131], ["N", 0.669, 0.6659, 0.6122], ["N", 0.8405, 0.0044, 0.612], ["N", 0.6674, 0.1698, 0.6114], ["N", 0.8388, 0.5004, 0.6122], ["N", 0.0024, 0.8335, 0.6111], ["N", 0.0036, 0.3325, 0.6128], ["Ga", 0.1676, 0.666, 0.5687], ["Ga", 0.3339, 0.0025, 0.569], ["Ga", 0.1686, 0.1683, 0.5694], ["Ga", 0.3333, 0.4988, 0.5703], ["Ga", 0.5001, 0.8336, 0.5692], ["Ga", 0.501, 0.3342, 0.5698], ["Ga", 0.6655, 0.6654, 0.5686], ["Ga", 0.8345, 0.0011, 0.5685], ["Ga", 0.6665, 0.1675, 0.5685], ["Ga", 0.8335, 0.4987, 0.5686], ["Ga", 0.0005, 0.8338, 0.5677], ["Ga", 0.0013, 0.3332, 0.5692], ["N", 0.0, 0.5, 0.5547], ["N", 0.1667, 0.8333, 0.5547], ["N", 0.0, 0.0, 0.5547], ["N", 0.1667, 0.3333, 0.5547], ["N", 0.3333, 0.6667, 0.5547], ["N", 0.3333, 0.1667, 0.5547], ["N", 0.5, 0.5, 0.5547], ["N", 0.6667, 0.8333, 0.5547], ["N", 0.5, 0.0, 0.5547], ["N", 0.6667, 0.3333, 0.5547], ["N", 0.8333, 0.6667, 0.5547], ["N", 0.8333, 0.1667, 0.5547], ["Ga", 0.0, 0.5, 0.5109], ["Ga", 0.1667, 0.8333, 0.5109], ["Ga", 0.0, 0.0, 0.5109], ["Ga", 0.1667, 0.3333, 0.5109], ["Ga", 0.3333, 0.6667, 0.5109], ["Ga", 0.3333, 0.1667, 0.5109], ["Ga", 0.5, 0.5, 0.5109], ["Ga", 0.6667, 0.8333, 0.5109], ["Ga", 0.5, 0.0, 0.5109], ["Ga", 0.6667, 0.3333, 0.5109], ["Ga", 0.8333, 0.6667, 0.5109], ["Ga", 0.8333, 0.1667, 0.5109], ["N", 0.1667, 0.6667, 0.4966], ["N", 0.3333, 1.0, 0.4966], ["N", 0.1667, 0.1667, 0.4966], ["N", 0.3333, 0.5, 0.4966], ["N", 0.5, 0.8333, 0.4966], ["N", 0.5, 0.3333, 0.4966], ["N", 0.6667, 0.6667, 0.4966], ["N", 0.8333, 1.0, 0.4966], ["N", 0.6667, 0.1667, 0.4966], ["N", 0.8333, 0.5, 0.4966], ["N", 0.0, 0.8333, 0.4966], ["N", 1.0, 0.3333, 0.4966], ["Ga", 0.1667, 0.6667, 0.4529], ["Ga", 0.3333, 1.0, 0.4529], ["Ga", 0.1667, 0.1667, 0.4529], ["Ga", 0.3333, 0.5, 0.4529], ["Ga", 0.5, 0.8333, 0.4529], ["Ga", 0.5, 0.3333, 0.4529], ["Ga", 0.6667, 0.6667, 0.4529], ["Ga", 0.8333, 1.0, 0.4529], ["Ga", 0.6667, 0.1667, 0.4529], ["Ga", 0.8333, 0.5, 0.4529], ["Ga", 0.0, 0.8333, 0.4529], ["Ga", 1.0, 0.3333, 0.4529], ["N", 0.0, 0.5, 0.4386], ["N", 0.1667, 0.8333, 0.4386], ["N", 0.0, 0.0, 0.4386], ["N", 0.1667, 0.3333, 0.4386], ["N", 0.3333, 0.6667, 0.4386], ["N", 0.3333, 0.1667, 0.4386], ["N", 0.5, 0.5, 0.4386], ["N", 0.6667, 0.8333, 0.4386], ["N", 0.5, 0.0, 0.4386], ["N", 0.6667, 0.3333, 0.4386], ["N", 0.8333, 0.6667, 0.4386], ["N", 0.8333, 0.1667, 0.4386], ["Ga", 0.0, 0.5, 0.3948], ["Ga", 0.1667, 0.8333, 0.3948], ["Ga", 0.0, 0.0, 0.3948], ["Ga", 0.1667, 0.3333, 0.3948], ["Ga", 0.3333, 0.6667, 0.3948], ["Ga", 0.3333, 0.1667, 0.3948], ["Ga", 0.5, 0.5, 0.3948], ["Ga", 0.6667, 0.8333, 0.3948], ["Ga", 0.5, 0.0, 0.3948], ["Ga", 0.6667, 0.3333, 0.3948], ["Ga", 0.8333, 0.6667, 0.3948], ["Ga", 0.8333, 0.1667, 0.3948], ["N", 0.1667, 0.6667, 0.3805], ["N", 0.3333, 1.0, 0.3805], ["N", 0.1667, 0.1667, 0.3805], ["N", 0.3333, 0.5, 0.3805], ["N", 0.5, 0.8333, 0.3805], ["N", 0.5, 0.3333, 0.3805], ["N", 0.6667, 0.6667, 0.3805], ["N", 0.8333, 1.0, 0.3805], ["N", 0.6667, 0.1667, 0.3805], ["N", 0.8333, 0.5, 0.3805], ["N", 0.0, 0.8333, 0.3805], ["N", 1.0, 0.3333, 0.3805], ["H", 0.3333, 1.0, 0.3577], ["H", 0.1667, 0.1667, 0.3577], ["H", 0.3333, 0.5, 0.3577], ["H", 0.5, 0.8333, 0.3577], ["H", 0.6667, 0.6667, 0.3577], ["H", 0.6667, 0.1667, 0.3577], ["H", 0.8333, 0.5, 0.3577], ["H", 0.0, 0.8333, 0.3577], ["H", 1.0, 0.3333, 0.3577], ["Ga", 0.9915, 0.4944, 0.9998], ["Ga", 0.1608, 0.832, 0.9992], ["Ga", 0.9917, 0.9963, 0.0001], ["Ga", 0.1645, 0.3344, 0.0002], ["Ga", 0.3311, 0.6647, 1.0], ["Ga", 0.3247, 0.164, 0.0031], ["Ga", 0.5002, 0.4987, 0.001], ["Ga", 0.6683, 0.8379, 0.9994], ["Ga", 0.4948, 0.9982, 0.0014], ["Ga", 0.6591, 0.3273, 0.9995], ["Ga", 0.8286, 0.6679, 0.9971], ["Ga", 0.8322, 0.1676, 0.0035], ["N", 0.1623, 0.6644, 0.0133], ["N", 0.3267, 0.9959, 0.0153], ["N", 0.1576, 0.1636, 0.0147], ["N", 0.3338, 0.5, 0.0146], ["N", 0.4982, 0.8326, 0.014], ["N", 0.4961, 0.3307, 0.015], ["N", 0.6662, 0.6695, 0.0136], ["N", 0.8312, 0.9996, 0.0158], ["N", 0.662, 0.1649, 0.0154], ["N", 0.8243, 0.4993, 0.0128], ["N", 0.9932, 0.8304, 0.0138], ["N", 0.0005, 0.3354, 0.0156], ["Ga", 0.1662, 0.6665, 0.0572], ["Ga", 0.3321, 0.9987, 0.0583], ["Ga", 0.1646, 0.1662, 0.0582], ["Ga", 0.3335, 0.5001, 0.0579], ["Ga", 0.5002, 0.8332, 0.0577], ["Ga", 0.5002, 0.3334, 0.0583], ["Ga", 0.6675, 0.6677, 0.0574], ["Ga", 0.8332, 0.9995, 0.0586], ["Ga", 0.6658, 0.1666, 0.0585], ["Ga", 0.8318, 0.5004, 0.0571], ["Ga", 0.9987, 0.8326, 0.0575], ["Ga", 0.001, 0.3344, 0.0584], ["N", 0.0, 0.5, 0.0723], ["N", 0.1667, 0.8333, 0.0723], ["N", 0.0, 0.0, 0.0723], ["N", 0.1667, 0.3333, 0.0723], ["N", 0.3333, 0.6667, 0.0723], ["N", 0.3333, 0.1667, 0.0723], ["N", 0.5, 0.5, 0.0723], ["N", 0.6667, 0.8333, 0.0723], ["N", 0.5, 0.0, 0.0723], ["N", 0.6667, 0.3333, 0.0723], ["N", 0.8333, 0.6667, 0.0723], ["N", 0.8333, 0.1667, 0.0723], ["Ga", 0.0, 0.5, 0.1161], ["Ga", 0.1667, 0.8333, 0.1161], ["Ga", 0.0, 0.0, 0.1161], ["Ga", 0.1667, 0.3333, 0.1161], ["Ga", 0.3333, 0.6667, 0.1161], ["Ga", 0.3333, 0.1667, 0.1161], ["Ga", 0.5, 0.5, 0.1161], ["Ga", 0.6667, 0.8333, 0.1161], ["Ga", 0.5, 0.0, 0.1161], ["Ga", 0.6667, 0.3333, 0.1161], ["Ga", 0.8333, 0.6667, 0.1161], ["Ga", 0.8333, 0.1667, 0.1161], ["N", 0.1667, 0.6667, 0.1304], ["N", 0.3333, 1.0, 0.1304], ["N", 0.1667, 0.1667, 0.1304], ["N", 0.3333, 0.5, 0.1304], ["N", 0.5, 0.8333, 0.1304], ["N", 0.5, 0.3333, 0.1304], ["N", 0.6667, 0.6667, 0.1304], ["N", 0.8333, 1.0, 0.1304], ["N", 0.6667, 0.1667, 0.1304], ["N", 0.8333, 0.5, 0.1304], ["N", 0.0, 0.8333, 0.1304], ["N", 1.0, 0.3333, 0.1304], ["Ga", 0.1667, 0.6667, 0.1741], ["Ga", 0.3333, 1.0, 0.1741], ["Ga", 0.1667, 0.1667, 0.1741], ["Ga", 0.3333, 0.5, 0.1741], ["Ga", 0.5, 0.8333, 0.1741], ["Ga", 0.5, 0.3333, 0.1741], ["Ga", 0.6667, 0.6667, 0.1741], ["Ga", 0.8333, 1.0, 0.1741], ["Ga", 0.6667, 0.1667, 0.1741], ["Ga", 0.8333, 0.5, 0.1741], ["Ga", 0.0, 0.8333, 0.1741], ["Ga", 1.0, 0.3333, 0.1741], ["N", 0.0, 0.5, 0.1884], ["N", 0.1667, 0.8333, 0.1884], ["N", 0.0, 0.0, 0.1884], ["N", 0.1667, 0.3333, 0.1884], ["N", 0.3333, 0.6667, 0.1884], ["N", 0.3333, 0.1667, 0.1884], ["N", 0.5, 0.5, 0.1884], ["N", 0.6667, 0.8333, 0.1884], ["N", 0.5, 0.0, 0.1884], ["N", 0.6667, 0.3333, 0.1884], ["N", 0.8333, 0.6667, 0.1884], ["N", 0.8333, 0.1667, 0.1884], ["Ga", 0.0, 0.5, 0.2322], ["Ga", 0.1667, 0.8333, 0.2322], ["Ga", 0.0, 0.0, 0.2322], ["Ga", 0.1667, 0.3333, 0.2322], ["Ga", 0.3333, 0.6667, 0.2322], ["Ga", 0.3333, 0.1667, 0.2322], ["Ga", 0.5, 0.5, 0.2322], ["Ga", 0.6667, 0.8333, 0.2322], ["Ga", 0.5, 0.0, 0.2322], ["Ga", 0.6667, 0.3333, 0.2322], ["Ga", 0.8333, 0.6667, 0.2322], ["Ga", 0.8333, 0.1667, 0.2322], ["N", 0.1667, 0.6667, 0.2465], ["N", 0.3333, 1.0, 0.2465], ["N", 0.1667, 0.1667, 0.2465], ["N", 0.3333, 0.5, 0.2465], ["N", 0.5, 0.8333, 0.2465], ["N", 0.5, 0.3333, 0.2465], ["N", 0.6667, 0.6667, 0.2465], ["N", 0.8333, 1.0, 0.2465], ["N", 0.6667, 0.1667, 0.2465], ["N", 0.8333, 0.5, 0.2465], ["N", 0.0, 0.8333, 0.2465], ["N", 1.0, 0.3333, 0.2465], ["H", 0.3333, 1.0, 0.2693], ["H", 0.1667, 0.1667, 0.2693], ["H", 0.3333, 0.5, 0.2693], ["H", 0.5, 0.8333, 0.2693], ["H", 0.6667, 0.6667, 0.2693], ["H", 0.6667, 0.1667, 0.2693], ["H", 0.8333, 0.5, 0.2693], ["H", 0.0, 0.8333, 0.2693], ["H", 1.0, 0.3333, 0.2693], ["O", 0.8786, 0.5128, 0.7187], ["Al", 0.9767, 0.0153, 0.789], ["Tm", 0.6347, 0.0327, 0.8694], ["O", 0.5372, 0.547, 0.6701], ["O", 0.5538, 0.6303, 0.8346], ["O", 0.0412, 0.8286, 0.7199], ["O", 0.9316, 0.1527, 0.7938], ["O", 0.4878, 0.3139, 0.8551], ["O", 0.0816, 0.9703, 0.9077], ["O", 0.7411, 0.7077, 0.7189], ["O", 0.3955, 0.4232, 0.7289], ["Tm", 0.6969, 0.4432, 0.7508], ["O", 0.1942, 0.7198, 0.8556], ["Tm", 0.5939, 0.1426, 0.7031], ["O", 0.6183, 0.5596, 0.7757], ["O", 0.6823, 0.2497, 0.8838], ["O", 0.5061, 0.7895, 0.8744], ["O", 0.122, 0.395, 0.7291], ["O", 0.9575, 0.4526, 0.9018], ["Tm", 0.8029, 0.2931, 0.9314], ["Al", 0.0212, 0.8334, 0.6817], ["O", 0.7846, 0.7309, 0.8678], ["O", 0.1226, 0.8129, 0.959], ["O", 0.8801, 0.9079, 0.7587], ["Al", 0.3943, 0.6103, 0.8196], ["Tm", 0.0562, 0.5374, 0.8273], ["O", 0.3373, 0.4671, 0.792], ["Tm", 0.5057, 0.8531, 0.9335], ["O", 0.0819, 0.1917, 0.8476], ["Tm", 0.3922, 0.8316, 0.7624], ["O", 0.6865, 0.8738, 0.9589], ["O", 0.2673, 0.3258, 0.8982], ["O", 0.1653, 0.9667, 0.8486], ["Tm", 0.3238, 0.8401, 0.6901], ["O", 0.4636, 0.6753, 0.7463], ["O", 0.9353, 0.0932, 0.7053], ["Al", 0.3909, 0.2859, 0.7057], ["Tm", 0.1578, 0.1613, 0.9329], ["O", 0.4689, 0.9959, 0.96], ["O", 0.9865, 0.4837, 0.6672], ["O", 0.8532, 0.6704, 0.668], ["O", 0.5671, 0.6448, 0.9102], ["O", 0.0495, 0.4683, 0.7826], ["O", 0.1874, 0.8207, 0.7741], ["Al", 0.8479, 0.5032, 0.6809], ["O", 0.9633, 0.4717, 0.9598], ["O", 0.4377, 0.0137, 0.8527], ["O", 0.3555, 0.2398, 0.6676], ["O", 0.3562, 0.7349, 0.8058], ["Tm", 0.1314, 0.3251, 0.7727], ["O", 0.9722, 0.9822, 0.9576], ["Al", 0.8927, 0.7716, 0.7425], ["O", 0.9163, 0.8864, 0.8161], ["Tm", 0.2536, 0.9438, 0.8884], ["Tm", 0.3521, 0.4984, 0.9332], ["O", 0.7336, 0.8444, 0.6651], ["O", 0.6816, 0.318, 0.7855], ["O", 0.4798, 0.014, 0.6655], ["Tm", 0.0552, 0.6179, 0.7511], ["O", 0.1926, 0.3401, 0.9598], ["O", 0.149, 0.129, 0.7782], ["Tm", 0.7526, 0.174, 0.7768], ["Tm", 0.9521, 0.3083, 0.6993], ["Tm", 0.3013, 0.3287, 0.8515], ["O", 0.2745, 0.5199, 0.849], ["Tm", 0.1185, 0.6318, 0.9315], ["O", 0.8839, 0.5728, 0.8344], ["O", 0.3387, 0.6647, 0.9585], ["O", 0.3397, 0.6723, 0.6687], ["O", 0.6961, 0.3538, 0.6688], ["O", 0.6281, 0.2826, 0.9584], ["O", 0.399, 0.9851, 0.727], ["O", 0.7174, 0.1475, 0.8253], ["O", 0.8209, 0.6882, 0.9532], ["O", 0.9663, 0.3434, 0.8458], ["Al", 0.8285, 0.0353, 0.9403], ["O", 0.8402, 0.1696, 0.9634], ["Al", 0.1034, 0.141, 0.6904], ["Tm", 0.9729, 0.9586, 0.8626], ["O", 0.8147, 0.0196, 0.857], ["Al", 0.3137, 0.691, 0.8771], ["Al", 0.6109, 0.7046, 0.8718], ["O", 0.8839, 0.6502, 0.7687], ["Tm", 0.7741, 0.6676, 0.8148], ["O", 0.6618, 0.4609, 0.9081], ["Al", 0.46, 0.5253, 0.7618], ["Al", 0.8976, 0.1689, 0.8339], ["Tm", 0.5553, 0.2046, 0.824], ["Al", 0.6568, 0.5824, 0.9339], ["O", 0.3222, 0.8119, 0.9075], ["O", 0.1504, 0.8149, 0.6646], ["O", 0.2478, 0.6887, 0.726], ["Tm", 0.8561, 0.5618, 0.8817], ["O", 0.1345, 0.3004, 0.6712], ["Tm", 0.6727, 0.8502, 0.7439], ["O", 0.7809, 0.2325, 0.7297], ["O", 0.3174, 0.1525, 0.9623], ["O", 0.9696, 0.1632, 0.9152], ["Tm", 0.2713, 0.8913, 0.8216], ["Al", 0.6961, 0.6823, 0.6815], ["Tm", 0.0694, 0.3452, 0.8864], ["O", 0.7963, 0.1476, 0.6657], ["O", 0.6299, 0.9418, 0.7076], ["Al", 0.9953, 0.8311, 0.9372], ["O", 0.5313, 0.2826, 0.7226], ["O", 0.2226, 0.1472, 0.7169], ["Tm", 0.2598, 0.0345, 0.7551], ["O", 0.2317, 0.5518, 0.9039], ["O", 0.0377, 0.9885, 0.6662], ["O", 0.0082, 0.7206, 0.9081], ["O", 0.6121, 0.9614, 0.7707], ["O", 0.6908, 0.0334, 0.916], ["Al", 0.4594, 0.1437, 0.9477], ["Tm", 0.3116, 0.5459, 0.7077], ["Al", 0.7766, 0.0016, 0.6854], ["O", 0.5212, 0.5023, 0.96], ["O", 0.3992, 0.0708, 0.7921], ["O", 0.4193, 0.1493, 0.9097], ["Al", 0.5537, 0.2936, 0.8898]]}, "definitions": "The barrier for holes is the channel's valence edge less the insulator's, and that for electrons is the insulator's conduction edge less the channel's. By our own rule, the glass's valence edge passes over one filled level for every 20 anions, which in oxides usually puts it 0.2 to 0.7 eV under the highest, and with nitrogen can put it further. Its conduction edge passes over up to as many empty levels that are spread over fewer than ten atoms.", "run_times": ["r²SCAN and HSE06 on the channel's crystal in our DFT code (4 atoms): 11 s on 16 vCPUs (Intel Xeon).", "melt, quench and vibrations of the glass with PET-MAD, 6 runs (105 atoms): 1,740 to 2,199 s each on 4 vCPUs (AMD EPYC).", "r²SCAN relaxation of the glass in our DFT code, 6 runs (105 atoms): 150 to 764 s each on 16 vCPUs (Intel Xeon).", "levels of the glass in our DFT code, once with HSE06 and twice with dielectric-dependent PBE0, 6 runs (105 atoms): 295 to 700 s each on 16 vCPUs (Intel Xeon).", "melt and quench of the insulator on the channel with PET-MAD, 10 runs (287 atoms): 1,107 to 1,743 s each on 16 vCPUs (AMD EPYC, Intel Xeon).", "r²SCAN relaxation of the stack in our DFT code, 10 runs (377 atoms): 542 to 1,659 s each on 16 vCPUs (Intel Xeon)."]}